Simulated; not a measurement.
{"material": "amorphous SiO₂/largely crystalline HfO₂ with an oxide layer of 75% V and 25% Be", "family": "dipole layers between amorphous silica and largely crystalline hafnia", "design": {"dopant": "Be", "codopant": "V", "share": 75}, "added_cations_1e14_per_cm2": {"Be": 1.81, "V": 5.44}, "method": "Learned potentials made this structure. NEP89 quenched the two films, and PET-MAD relaxed them, and then, with every mass set to 25 u, melted the middle of the stack at 5000 K, held it at 3200 K for 4.5 ps, cooled it to 1400 K in 9 ps and then to 100 K, and relaxed it. r²SCAN at 500 eV (PAW, Γ point, dipole correction) then relaxed it for up to 12 steps, towards 0.12 eV/Å. Atoms tagged 0 stayed where the potentials put them, and those tagged 2 moved as one body. The undoped stacks' and crystalline oxides' values were calculated beforehand in the DFT code, with the same PAW files. A threshold shift is the vacuum step of a blank, which is the same stack with a layer of HfO₂, less this stack's.", "check_against_measurements": "This method missed its check: for six elements, differences between mean shifts were 0.32 V off, where 0.25 was allowed and predicting no change gives 0.44. That supports a large change's direction, and not its size. The other quantities are unchecked. No measured shift was compared for Be. No measured shift was compared for V.", "limits": "There is no silicon channel, gate metal or fixed charge, and the layer was put at the interface by hand. The potentials have no explicit long-range electrostatics. PET-MAD's energies favour large dipoles more than r²SCAN's do, so it probably exaggerates differences between layers. The slab's free faces can set its gap. The melt's height is fixed by an assumed volume for each oxide, which the added thickness mostly repeats.", "note": "This is one small glass. Its step scatters from glass to glass by 0.6 to 1.2 V, depending on the layer, so only the mean of many is a prediction. A state's shares are as the DFT code divides it among the atoms, and another division would give other shares.", "zero_of_the_shifts": "The blank only adds HfO₂ to HfO₂, which should shift nothing, yet its vacuum step lies 0.26 ± 0.05 V from that of the stack with no layer, for an unknown cause. So the zero of these shifts is unsure by about that much, and those from the blank were mostly more negative than the measured ones.", "threshold_shift_of_all_cells_V": {"mean": 0.0, "standard_error": 0.072, "cells": 127, "mean_from_the_stack_with_no_layer": 0.265}, "r2SCAN": {"vacuum_step_hafnia_less_silica_eV": -1.743, "slab_gap_eV": 2.02, "highest_filled_state_shares": {"O": 0.94, "Si": 0.0, "Hf": 0.05, "V": 0.01, "Be": 0.0}, "lowest_empty_state_shares": {"O": 0.26, "Si": 0.0, "Hf": 0.04, "V": 0.7, "Be": 0.0}, "threshold_shift_V": 0.573, "largest_force_left_eV_per_angstrom": 0.113, "dopants": {"Be": {"effective_coordination_number": 2.86, "oxygen_bond_angstrom": 1.548, "share_of_its_oxygens_on_Si": 0.5, "share_of_its_oxygens_on_Hf": 0.5}, "V": {"effective_coordination_number": 3.59, "oxygen_bond_angstrom": 1.723, "share_of_its_oxygens_on_Si": 0.0, "share_of_its_oxygens_on_Hf": 0.75}}, "Si_O_Si_bridges": 47, "oxygens_on_one_Si": 3, "O_O_bonds": 0}, "structure_from_the_learned_potentials": {"cell_angstrom": [10.5, 10.5, 29.0], "elements": "O O O O O Si Si O O O O O O O Si O O Si O O O Si Si Si Si O O Si O O O Si O Si O O O O O O O Si O O O Si O Si O O Si Si O O Si O Si O O Si Si O O O Si O Si O O Si O Si Hf Hf Hf Hf Hf O O O O Hf O O Hf O Hf Hf Hf O O O O Hf O Hf O O O O O O O O O O O O O O O Hf Hf O Hf O Hf O O O Hf O Hf O O O O Hf O Hf O Hf Hf Hf O O O O O O O O O Hf V O O O O V O Be O O V V O V O O O V O O O O Be O O", "tags": "1110111100111110000111101000101100000110110110000100000100101100011000012121212121222121221112221112222122112112122122121111221111112122122122111111111111111111111111111", "positions_angstrom": [[3.47, 8.531, 12.288], [2.452, 7.549, 10.094], [2.144, 4.66, 9.846], [6.349, 4.383, 5.55], [6.893, 9.03, 8.983], [3.244, 7.161, 11.436], [1.89, 4.593, 11.454], [4.73, 6.59, 11.176], [3.03, 7.819, 5.902], [0.044, 4.913, 8.28], [0.013, 0.253, 9.749], [10.152, 1.457, 11.831], [7.786, 10.343, 11.135], [6.858, 5.078, 11.241], [3.071, 10.057, 12.644], [4.617, 9.996, 6.071], [5.6, 1.878, 5.556], [1.66, 4.864, 8.337], [2.139, 3.711, 7.304], [2.269, 6.036, 12.109], [8.23, 2.969, 11.913], [6.799, 3.477, 11.22], [2.464, 8.892, 9.201], [7.954, 4.515, 5.814], [6.276, 6.476, 10.707], [3.749, 8.804, 8.251], [10.024, 2.492, 7.236], [2.183, 3.877, 5.684], [6.656, 2.925, 9.684], [4.959, 3.397, 7.63], [1.5, 10.398, 12.454], [9.763, 2.961, 11.257], [3.728, 3.622, 5.254], [8.817, 10.15, 5.95], [9.662, 0.844, 5.219], [1.021, 2.878, 5.088], [1.15, 9.013, 8.249], [5.605, 2.858, 12.071], [6.37, 6.46, 9.081], [2.187, 6.271, 7.742], [6.509, 0.964, 13.608], [3.352, 2.246, 11.146], [5.723, 0.973, 8.029], [9.307, 8.569, 9.723], [2.426, 10.127, 10.235], [6.803, 7.678, 8.101], [1.872, 5.429, 5.275], [10.202, 9.527, 8.733], [5.679, 7.827, 6.932], [3.94, 0.973, 12.139], [5.149, 3.364, 6.002], [10.038, 2.383, 5.608], [9.385, 9.998, 7.452], [8.171, 4.303, 7.43], [5.798, 0.552, 6.447], [4.174, 2.227, 9.789], [9.48, 3.697, 8.178], [8.848, 3.365, 5.068], [1.82, 1.954, 10.718], [4.233, 8.568, 6.737], [7.821, 8.959, 10.33], [9.421, 3.107, 9.683], [7.244, 10.468, 6.067], [8.555, 5.945, 5.298], [9.135, 7.288, 6.017], [3.07, 3.601, 11.996], [5.418, 2.372, 8.791], [8.223, 7.359, 7.376], [0.26, 7.228, 6.195], [1.817, 6.752, 6.23], [8.934, 8.699, 5.216], [1.083, 0.532, 10.939], [0.922, 1.361, 23.496], [7.822, 7.034, 18.497], [3.516, 3.111, 22.411], [9.886, 1.185, 19.672], [8.764, 6.611, 22.388], [1.607, 1.444, 15.51], [2.4, 4.86, 22.115], [9.172, 3.119, 20.226], [7.645, 4.862, 22.103], [10.33, 1.459, 16.398], [4.887, 3.115, 23.884], [7.329, 10.105, 23.921], [6.181, 1.36, 23.507], [7.871, 6.646, 13.692], [3.517, 6.613, 22.408], [3.314, 0.693, 15.99], [8.762, 10.111, 22.387], [2.073, 3.109, 23.932], [7.624, 7.462, 16.521], [9.769, 8.046, 18.329], [3.05, 4.049, 16.612], [6.181, 4.861, 23.504], [10.131, 3.111, 23.863], [0.926, 4.858, 23.498], [0.842, 0.99, 18.347], [5.41, 4.149, 17.911], [1.034, 4.355, 18.709], [4.926, 1.367, 21.925], [4.927, 8.361, 21.924], [7.33, 6.611, 23.919], [2.072, 6.611, 23.924], [8.95, 6.769, 20.293], [7.646, 8.36, 22.1], [10.173, 1.364, 21.906], [8.473, 5.056, 18.413], [4.759, 2.064, 15.433], [10.174, 8.365, 21.908], [6.224, 6.432, 19.594], [3.371, 8.318, 18.606], [6.183, 8.358, 23.503], [4.858, 8.102, 19.78], [7.329, 3.112, 23.921], [0.925, 8.362, 23.495], [3.789, 6.467, 20.349], [3.514, 10.114, 22.407], [4.885, 10.114, 23.879], [6.329, 3.396, 20.156], [2.071, 10.112, 23.928], [0.331, 8.368, 16.573], [6.376, 8.626, 18.416], [4.86, 1.562, 19.753], [3.991, 10.191, 20.249], [10.132, 6.612, 23.862], [4.886, 6.613, 23.884], [3.696, 3.168, 20.243], [2.479, 10.051, 18.68], [8.952, 10.086, 20.27], [4.927, 4.804, 19.823], [9.912, 10.067, 16.309], [9.999, 4.95, 19.776], [8.763, 3.112, 22.388], [7.349, 3.088, 18.411], [2.398, 1.363, 22.113], [10.174, 4.859, 21.91], [9.828, 7.594, 15.099], [2.401, 8.365, 22.114], [4.924, 4.866, 21.925], [6.452, 1.341, 18.724], [10.13, 10.117, 23.861], [7.645, 1.36, 22.109], [4.98, 6.972, 16.829], [8.435, 0.592, 12.861], [1.398, 4.645, 17.01], [6.929, 3.033, 16.346], [1.147, 6.296, 16.757], [9.012, 1.944, 17.97], [6.213, 8.484, 14.768], [7.024, 1.598, 15.349], [8.756, 1.622, 14.783], [5.357, 1.59, 12.798], [0.924, 6.782, 20.014], [2.023, 9.534, 16.755], [5.867, 8.266, 16.647], [10.49, 8.123, 20.034], [0.343, 4.096, 11.731], [8.146, 7.883, 14.608], [5.176, 4.773, 15.114], [3.691, 10.102, 14.161], [4.712, 9.61, 16.278], [4.784, 3.742, 16.221], [7.034, 0.344, 16.292], [3.65, 1.086, 18.02], [0.278, 3.681, 16.255], [7.2, 7.722, 11.202], [4.97, 9.366, 14.755], [8.564, 9.348, 13.614], [1.009, 9.496, 19.985]]}, "structure_after_r2SCAN": {"cell_angstrom": [10.5, 10.5, 29.0], "elements": "O O O O O Si Si O O O O O O O Si O O Si O O O Si Si Si Si O O Si O O O Si O Si O O O O O O O Si O O O Si O Si O O Si Si O O Si O Si O O Si Si O O O Si O Si O O Si O Si Hf Hf Hf Hf Hf O O O O Hf O O Hf O Hf Hf Hf O O O O Hf O Hf O O O O O O O O O O O O O O O Hf Hf O Hf O Hf O O O Hf O Hf O O O O Hf O Hf O Hf Hf Hf O O O O O O O O O Hf V O O O O V O Be O O V V O V O O O V O O O O Be O O", "tags": "1110111100111110000111101000101100000110110110000100000100101100011000012121212121222121221112221112222122112112122122121111221111112122122122111111111111111111111111111", "positions_angstrom": [[3.499, 8.521, 12.271], [2.47, 7.535, 10.09], [2.146, 4.652, 9.848], [6.349, 4.383, 5.55], [6.893, 9.03, 8.982], [3.259, 7.14, 11.432], [1.89, 4.584, 11.457], [4.736, 6.546, 11.18], [3.03, 7.819, 5.902], [0.044, 4.913, 8.28], [0.015, 0.248, 9.752], [10.155, 1.437, 11.842], [7.776, 10.334, 11.143], [6.885, 5.068, 11.224], [3.084, 10.04, 12.628], [4.617, 9.996, 6.071], [5.6, 1.878, 5.556], [1.66, 4.864, 8.337], [2.139, 3.711, 7.304], [2.27, 6.029, 12.112], [8.237, 2.953, 11.916], [6.811, 3.467, 11.216], [2.463, 8.878, 9.199], [7.954, 4.515, 5.814], [6.282, 6.463, 10.702], [3.749, 8.804, 8.251], [10.024, 2.492, 7.236], [2.183, 3.877, 5.684], [6.661, 2.912, 9.682], [4.959, 3.397, 7.63], [1.508, 10.38, 12.459], [9.767, 2.942, 11.26], [3.728, 3.622, 5.254], [8.817, 10.15, 5.95], [9.662, 0.844, 5.219], [1.021, 2.878, 5.088], [1.15, 9.013, 8.249], [5.62, 2.85, 12.074], [6.363, 6.463, 9.078], [2.187, 6.271, 7.742], [6.489, 0.936, 13.607], [3.35, 2.239, 11.14], [5.723, 0.973, 8.029], [9.309, 8.571, 9.728], [2.422, 10.105, 10.245], [6.803, 7.678, 8.101], [1.872, 5.429, 5.275], [10.202, 9.527, 8.733], [5.679, 7.827, 6.932], [3.948, 0.962, 12.123], [5.149, 3.364, 6.002], [10.038, 2.383, 5.608], [9.385, 9.998, 7.452], [8.171, 4.303, 7.43], [5.798, 0.552, 6.447], [4.176, 2.226, 9.788], [9.48, 3.697, 8.178], [8.848, 3.365, 5.068], [1.824, 1.933, 10.71], [4.233, 8.568, 6.737], [7.821, 8.953, 10.326], [9.43, 3.103, 9.686], [7.244, 10.468, 6.067], [8.555, 5.945, 5.298], [9.135, 7.288, 6.017], [3.066, 3.584, 12.001], [5.419, 2.371, 8.789], [8.223, 7.359, 7.376], [0.26, 7.228, 6.195], [1.817, 6.752, 6.23], [8.934, 8.699, 5.216], [1.083, 0.516, 10.944], [0.803, 1.271, 23.524], [7.734, 6.938, 18.5], [3.398, 3.022, 22.439], [9.772, 1.088, 19.691], [8.646, 6.521, 22.415], [1.526, 1.364, 15.532], [2.281, 4.77, 22.143], [9.045, 3.028, 20.251], [7.526, 4.772, 22.131], [10.245, 1.388, 16.418], [4.768, 3.026, 23.912], [7.21, 10.016, 23.949], [6.062, 1.27, 23.535], [7.845, 6.623, 13.686], [3.398, 6.523, 22.436], [3.234, 0.619, 16.003], [8.644, 10.021, 22.414], [1.955, 3.019, 23.96], [7.589, 7.408, 16.517], [9.689, 7.932, 18.336], [2.947, 3.973, 16.633], [6.063, 4.771, 23.532], [10.013, 3.021, 23.89], [0.807, 4.769, 23.525], [0.754, 0.917, 18.4], [5.295, 4.036, 17.94], [0.925, 4.276, 18.749], [4.808, 1.278, 21.953], [4.808, 8.272, 21.952], [7.212, 6.521, 23.946], [1.953, 6.522, 23.952], [8.814, 6.688, 20.309], [7.527, 8.271, 22.128], [10.055, 1.275, 21.934], [8.376, 4.965, 18.428], [4.694, 2.008, 15.466], [10.056, 8.275, 21.936], [6.108, 6.327, 19.575], [3.296, 8.241, 18.61], [6.064, 8.269, 23.53], [4.76, 8.008, 19.791], [7.211, 3.022, 23.948], [0.807, 8.272, 23.523], [3.685, 6.383, 20.372], [3.396, 10.024, 22.435], [4.767, 10.024, 23.907], [6.208, 3.295, 20.176], [1.952, 10.022, 23.956], [0.264, 8.291, 16.596], [6.298, 8.526, 18.419], [4.764, 1.491, 19.776], [3.888, 10.105, 20.274], [10.014, 6.522, 23.89], [4.767, 6.523, 23.912], [3.576, 3.08, 20.272], [2.392, 9.978, 18.708], [8.864, 9.972, 20.288], [4.812, 4.72, 19.85], [9.844, 9.99, 16.361], [9.884, 4.854, 19.805], [8.644, 3.022, 22.416], [7.25, 2.999, 18.433], [2.28, 1.274, 22.14], [10.055, 4.77, 21.938], [9.814, 7.559, 15.074], [2.282, 8.275, 22.142], [4.806, 4.776, 21.952], [6.359, 1.251, 18.741], [10.011, 10.027, 23.889], [7.526, 1.271, 22.137], [4.935, 6.919, 16.786], [8.427, 0.563, 12.868], [1.305, 4.565, 17.048], [6.864, 2.988, 16.359], [1.076, 6.215, 16.802], [8.913, 1.849, 17.991], [6.206, 8.481, 14.769], [6.985, 1.567, 15.352], [8.726, 1.59, 14.806], [5.36, 1.571, 12.774], [0.784, 6.682, 20.086], [1.955, 9.469, 16.779], [5.823, 8.219, 16.636], [10.373, 8.04, 20.06], [0.349, 4.075, 11.742], [8.123, 7.85, 14.612], [5.082, 4.712, 15.144], [3.689, 10.093, 14.153], [4.676, 9.562, 16.289], [4.686, 3.671, 16.243], [6.987, 0.3, 16.281], [3.563, 1.004, 18.037], [0.185, 3.605, 16.291], [7.191, 7.72, 11.196], [4.97, 9.373, 14.758], [8.556, 9.328, 13.626], [0.923, 9.383, 20.006]]}, "run_times": ["melt and quench of 2 cells with the learned potential PET-MAD, 64 runs (169 atoms): 3,076 to 5,686 s each on 4 vCPUs (AMD EPYC, Intel Xeon).", "r²SCAN relaxation, 127 runs (169 atoms): 107 to 1,197 s each on 16 vCPUs (AMD EPYC, Intel Xeon).", "HSE06 single point, 4 runs (169 atoms): 589 to 665 s each on 16 vCPUs (AMD EPYC)."]}